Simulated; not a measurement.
{"formula": "YbMgSn", "space_group": "P-62m", "property": "Mössbauer parameters", "of": {"nucleus": "119Sn"}, "method": {"name": "r²SCAN", "program": "dft", "known_error": "In our tests its isomer shifts missed 27 measured ones by 0.12 mm/s on average, and its splittings were typically a quarter off, and too large for tin(II)."}, "notes": ["The parameters are for atoms at rest. Velocities are for the γ ray of 23.87 keV. The splitting has the sign of eQVzz, for the excited level's tabulated quadrupole moment Q of −132 mb (Stone, IAEA, INDC(NDS)-0833, 2021). A site's number counts its element's sites in the structure's order.", "The isomer shift is against CaSnO₃ or SnO₂, from the density at the nucleus by a straight line that is fitted to the measured shifts of 27 sites. How well it ranks similar crystals hasn't been tested.", "Spin–orbit coupling is left out, which can move the gradients at and beside Yb and Sn. In our tests it moved some heavy elements' by next to nothing, and Bi's in Bi₂Se₃ by over half.", "The remaining notes are on the crystal's structure and ground state.", "r²SCAN binds trivalent Yb too weakly, by about 0.6 eV for each Yb atom beyond its usual error, and divalent YbCl₂ by 0.4, in our tests against measurement. It also puts Yb's filled 4f levels too high, which narrows the gap of a compound of divalent Yb or closes it."], "caution": "The crystal's structure or ground state is in some doubt; see the notes after the results.", "values": {"sites": {"Sn1": {"isomer_shift_mm_per_s": 1.79, "quadrupole_splitting_mm_per_s": -0.29, "Vzz_1e21_V_per_m2": 3.54, "asymmetry": 0, "Vzz_axis": "along c"}, "Sn2": {"isomer_shift_mm_per_s": 1.77, "quadrupole_splitting_mm_per_s": 0.81, "Vzz_1e21_V_per_m2": -9.77, "asymmetry": 0, "Vzz_axis": "along c"}}, "mean_isomer_shift_mm_per_s": 1.78}, "structure": {"cell": {"a": 7.587, "c": 4.664}, "sites": [["Yb", "3f", 0.4259, 0, 0], ["Mg", "3g", 0.754, 0, 0.5], ["Sn", "1a", 0, 0, 0], ["Sn", "2d", "1/3", "2/3", 0.5]], "relaxed_in": "r²SCAN", "starting_structure": "a calculated one from the Materials Project"}, "ground_state": {"method": "r²SCAN", "program": "dft", "energy_above_hull_meV_per_atom": 0, "magnetic_order": "none"}, "notes_on_the_results": {"notes": ["By Löwdin's projections, Sn1's valence shell holds 1.44 s and 3.88 p electrons, of which the p orbital along the axis of Vzz holds 1.34 electrons, and the two across it 1.27 each on average; Sn2's valence shell holds 1.29 s and 3.58 p electrons, of which the p orbital along the axis of Vzz holds 1.23 electrons, and the two across it 1.18 each on average. These counts move charge from anions to cations, so they compare only between sites with like neighbours, and to about 0.03 electron. In our tests an imbalance of under 0.2 electron followed the gradient poorly. In a few test crystals an s electron was worth about +3.6 mm/s of shift, and a p electron −0.4.", "The remaining notes are on the crystal's structure and ground state.", "Learned potentials relaxed some other structures of this formula and put them higher, and DFT didn't calculate them, so one may still be lower.", "The ground state's bands, in r²SCAN, touch or overlap only slightly, and that functional can close a real gap.", "Spin–orbit coupling takes the ground state's density of states at the Fermi level from 0.16 to 2.01 per eV per atom. So large a change may come from a sharp peak, and is then unreliable."]}, "run_times": {"this_property": ["r²SCAN single point with electric field gradients (9 atoms, 2,178 k-points): 37 s on 16 vCPUs (AMD EPYC).", "r²SCAN single point with electric field gradients (9 atoms, 1,134 k-points): 70 s on 4 vCPUs (AMD EPYC).", "r²SCAN single point (9 atoms, 539 k-points): 52 s on 4 vCPUs (AMD EPYC).", "Together these used 18 vCPU-minutes."]}}